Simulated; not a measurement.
{"material": "amorphous Al₀.₅Si₀.₅O₁.₂₇N₀.₃₂ on 4H-SiC", "family": "amorphous insulators on GaN and silicon carbide", "design": {"channel": "4H-SiC", "host": "Al", "guest": "Si", "share": 0.5, "nitrogen": 0.2}, "what": "one cell of amorphous Al₀.₅Si₀.₅O₁.₂₇N₀.₃₂", "formula": "Al24N16O60Si24", "method": "Quenched from the melt with the learned potential PET-MAD, which also gave the vibrations, and relaxed with its cell in r²SCAN (our DFT code). The gap with vibrations is from one snapshot, so its difference from the gap at rest is noisy. A gap is at Γ. It passes over one filled level for every 20 anions, and up to as many empty ones that are spread over fewer than ten atoms. The optical permittivity is from r²SCAN in VASP.", "check_against_measurements": {"summary": "Barriers for holes were compared with 18 photoemission values from three groups, mostly of simple oxides on GaN. A change of insulator within one group's values was 0.63 eV off, against 1.03 eV for predicting no change, but among the metal oxides alone it was hardly better than predicting no change. Barriers for electrons failed the same check (1.6 eV off, no better than no change), and oxynitrides, the interface's own dipole and the other properties are unchecked.", "properties": {"barrier for holes": {"bar": "missed, with an error in a change of 0.63 eV, where 0.5 was allowed and predicting no change gives 1.03", "least_change_taken_as_resolved": "0.65 eV"}}, "failed": {"barrier for electrons": "an error in a change of 1.63 eV, against a bar of 0.50 and 1.60 for predicting no change"}}, "known_limit": "Against 12 measured cases on GaN and SiC, ten of this method's conduction edges were within about 0.8 eV, as often high as low. MgO's was about 3 eV too low, and that of an oxide of Al and Ti 1.5 eV too high. So a change in the barrier for electrons between insulators was no better than predicting none.", "caveats": ["By our own rule, a cell is partly crystallised if its cations' strongest Bragg peak is over half a perfect crystal's. Glassy ones have 0.15 to 0.4 of it, and some lie between.", "The hybrid's gaps of these glasses can miss those of real films by about 2 eV either way. Silica's is 9.9 eV against a measured 8.9 (Afanas'ev and Stesmans, 2000), and MgO's barriers on GaN are 2.3 eV for holes and 0.1 for electrons, against a measured 1.2 and 2.8 (Supardan and colleagues, 2019)."], "quench_ps": 13.8, "partly_crystallised": false, "density_g_cm3": 2.429, "optical_permittivity_zz": 2.488, "gap_ev": {"r2scan": 4.006, "hse06": 4.968, "dielectric_dependent_pbe0": 7.115, "dielectric_dependent_pbe0_with_vibrations": 6.498}, "cations": {"Al": {"anions_around": 4.417, "median_bond_angstrom": 1.828}, "Si": {"anions_around": 4.0, "median_bond_angstrom": 1.659}}, "largest_force_left_ev_angstrom": 0.036, "structure_from_learned_potential": {"lattice_angstrom": [[11.986, 0.0, 0.0], [0.0, 11.986, 0.0], [0.0, 0.0, 11.986]], "sites_fractional": [["O", 0.6457, 0.4535, 0.8277], ["O", 0.9177, 0.7559, 0.7327], ["N", 0.5717, 0.7855, 0.0145], ["O", 0.1896, 0.7824, 0.2418], ["N", 0.027, 0.4936, 0.575], ["O", 0.5415, 0.2224, 0.8811], ["O", 0.2552, 0.4687, 0.5299], ["Si", 0.1459, 0.4216, 0.5945], ["N", 0.8145, 0.9335, 0.2151], ["O", 0.8286, 0.3607, 0.6761], ["O", 0.3999, 0.3733, 0.7608], ["N", 0.7091, 0.8467, 0.3658], ["N", 0.1498, 0.1789, 0.0478], ["N", 0.4536, 0.423, 0.2247], ["Al", 0.252, 0.8886, 0.9083], ["O", 0.5929, 0.2942, 0.3198], ["Si", 0.5251, 0.6497, 0.0246], ["Al", 0.9963, 0.1918, 0.029], ["Si", 0.2158, 0.138, 0.928], ["Si", 0.0148, 0.5719, 0.4587], ["O", 0.0195, 0.1579, 0.6887], ["Si", 0.2753, 0.3209, 0.7703], ["Si", 0.1409, 0.8749, 0.1547], ["Al", 0.5356, 0.3587, 0.7998], ["Si", 0.588, 0.1511, 0.7682], ["Si", 0.5284, 0.3097, 0.1945], ["Al", 0.9358, 0.2994, 0.2385], ["O", 0.4947, 0.2025, 0.1265], ["O", 0.9455, 0.9582, 0.7681], ["Al", 0.9558, 0.4656, 0.0384], ["Al", 0.1115, 0.5054, 0.1922], ["Al", 0.8882, 0.9494, 0.0889], ["O", 0.8139, 0.9003, 0.9745], ["O", 0.0045, 0.0523, 0.3589], ["Si", 0.6944, 0.9651, 0.2786], ["Si", 0.6672, 0.8169, 0.4983], ["Al", 0.9529, 0.7118, 0.0807], ["N", 0.5202, 0.9987, 0.9888], ["O", 0.8158, 0.2777, 0.3171], ["O", 0.7416, 0.6695, 0.8921], ["Si", 0.9984, 0.0829, 0.7997], ["O", 0.1196, 0.2956, 0.5471], ["Al", 0.8613, 0.4982, 0.5914], ["N", 0.3931, 0.8495, 0.8548], ["Si", 0.5172, 0.8993, 0.0936], ["O", 0.0922, 0.5559, 0.3399], ["Al", 0.8041, 0.4277, 0.8094], ["N", 0.2175, 0.4209, 0.107], ["O", 0.9038, 0.5043, 0.895], ["N", 0.505, 0.5185, 0.4668], ["Si", 0.7878, 0.169, 0.8948], ["Al", 0.8767, 0.642, 0.8326], ["O", 0.8048, 0.458, 0.0818], ["Al", 0.7076, 0.3233, 0.6011], ["Al", 0.1969, 0.6711, 0.3467], ["O", 0.5663, 0.5936, 0.6724], ["O", 0.0396, 0.3502, 0.9885], ["O", 0.5518, 0.8695, 0.5459], ["O", 0.8835, 0.2556, 0.1059], ["Si", 0.0652, 0.9988, 0.4679], ["O", 0.3125, 0.6707, 0.4275], ["O", 0.1522, 0.9982, 0.2047], ["Al", 0.0017, 0.8271, 0.8346], ["Si", 0.8242, 0.8061, 0.2762], ["O", 0.0332, 0.5905, 0.0894], ["O", 0.1193, 0.0726, 0.8532], ["O", 0.4021, 0.6251, 0.0777], ["O", 0.5902, 0.9548, 0.1926], ["Al", 0.3099, 0.7368, 0.1461], ["Al", 0.8834, 0.8776, 0.6523], ["O", 0.1478, 0.0788, 0.5359], ["O", 0.1301, 0.8904, 0.4133], ["O", 0.8356, 0.7149, 0.1726], ["O", 0.7039, 0.4645, 0.5473], ["O", 0.9863, 0.4265, 0.1944], ["Si", 0.6912, 0.4895, 0.1473], ["O", 0.2488, 0.2067, 0.6941], ["O", 0.6399, 0.3572, 0.1188], ["Al", 0.5952, 0.9124, 0.6791], ["O", 0.5979, 0.2687, 0.6916], ["Si", 0.1359, 0.1843, 0.6197], ["N", 0.9716, 0.9111, 0.5367], ["O", 0.7028, 0.226, 0.4986], ["Si", 0.0213, 0.8141, 0.447], ["O", 0.8043, 0.5637, 0.7211], ["O", 0.6157, 0.5671, 0.0706], ["O", 0.2235, 0.8331, 0.051], ["Si", 0.6095, 0.5683, 0.5482], ["O", 0.72, 0.1187, 0.7893], ["Si", 0.5101, 0.7815, 0.8688], ["O", 0.0557, 0.219, 0.25], ["N", 0.9195, 0.133, 0.905], ["Al", 0.56, 0.1406, 0.0136], ["N", 0.5153, 0.0341, 0.7495], ["O", 0.9523, 0.7269, 0.9339], ["Si", 0.1739, 0.3195, 0.0196], ["O", 0.8808, 0.5772, 0.4609], ["O", 0.9707, 0.0662, 0.1226], ["N", 0.6218, 0.8214, 0.7972], ["O", 0.7847, 0.3083, 0.9007], ["N", 0.3104, 0.0359, 0.9124], ["O", 0.6729, 0.6817, 0.5075], ["O", 0.7096, 0.1614, 0.0121], ["O", 0.5132, 0.6389, 0.8847], ["Al", 0.3604, 0.5532, 0.4868], ["Al", 0.3402, 0.4939, 0.1531], ["O", 0.6745, 0.5105, 0.276], ["Si", 0.4362, 0.9899, 0.87], ["Al", 0.5522, 0.4584, 0.3396], ["O", 0.4129, 0.8395, 0.1538], ["Al", 0.7113, 0.8115, 0.9269], ["O", 0.1401, 0.8406, 0.8376], ["N", 0.2512, 0.2782, 0.9018], ["Si", 0.7072, 0.2187, 0.3664], ["O", 0.2569, 0.6019, 0.2167], ["O", 0.9375, 0.7816, 0.347], ["O", 0.0805, 0.6957, 0.4767], ["Si", 0.0516, 0.0868, 0.235], ["Al", 0.6474, 0.6022, 0.7925], ["O", 0.6854, 0.0905, 0.3297], ["O", 0.1838, 0.4112, 0.7256], ["Al", 0.7629, 0.3076, 0.0502], ["O", 0.0123, 0.8489, 0.1114], ["O", 0.7418, 0.881, 0.6067]]}, "structure_after_r2scan": {"lattice_angstrom": [[11.811, -0.253, 0.176], [-0.253, 12.141, -0.085], [0.176, -0.085, 11.957]], "sites_fractional": [["O", 0.6439, 0.4474, 0.831], ["O", 0.9044, 0.7661, 0.7453], ["N", 0.5784, 0.788, 0.0185], ["O", 0.1864, 0.7775, 0.2441], ["N", 0.0277, 0.5043, 0.5831], ["O", 0.5344, 0.2174, 0.8828], ["O", 0.2566, 0.4828, 0.5381], ["Si", 0.144, 0.4313, 0.6006], ["N", 0.8075, 0.9205, 0.2039], ["O", 0.8261, 0.3612, 0.6732], ["O", 0.403, 0.3787, 0.7534], ["N", 0.7061, 0.8464, 0.3667], ["N", 0.15, 0.179, 0.0436], ["N", 0.4527, 0.4213, 0.2314], ["Al", 0.2439, 0.8859, 0.9139], ["O", 0.5914, 0.2891, 0.3189], ["Si", 0.535, 0.651, 0.0288], ["Al", 0.9956, 0.1915, 0.0252], ["Si", 0.2177, 0.138, 0.9217], ["Si", 0.0169, 0.5717, 0.4615], ["O", 0.0131, 0.1655, 0.6798], ["Si", 0.2748, 0.3248, 0.7644], ["Si", 0.1433, 0.8692, 0.1582], ["Al", 0.5318, 0.3511, 0.8026], ["Si", 0.5846, 0.1477, 0.7687], ["Si", 0.5247, 0.3091, 0.1986], ["Al", 0.9392, 0.2963, 0.2373], ["O", 0.4865, 0.2032, 0.1294], ["O", 0.9398, 0.9684, 0.7618], ["Al", 0.9643, 0.4633, 0.0336], ["Al", 0.117, 0.504, 0.1911], ["Al", 0.8978, 0.94, 0.0867], ["O", 0.8425, 0.8911, 0.9571], ["O", 0.0023, 0.0466, 0.3487], ["Si", 0.6941, 0.9617, 0.2785], ["Si", 0.6668, 0.8141, 0.5015], ["Al", 0.9549, 0.7018, 0.085], ["N", 0.5158, 0.9966, 0.9927], ["O", 0.8162, 0.2804, 0.3185], ["O", 0.7397, 0.6673, 0.8914], ["Si", 0.9971, 0.0905, 0.7914], ["O", 0.115, 0.3091, 0.544], ["Al", 0.8613, 0.4973, 0.5942], ["N", 0.3895, 0.8434, 0.8629], ["Si", 0.5173, 0.8996, 0.0964], ["O", 0.0954, 0.549, 0.3444], ["Al", 0.8059, 0.425, 0.8097], ["N", 0.2235, 0.4202, 0.1036], ["O", 0.9086, 0.5019, 0.8925], ["N", 0.5074, 0.5255, 0.4686], ["Si", 0.7862, 0.1717, 0.8936], ["Al", 0.8801, 0.6388, 0.835], ["O", 0.8111, 0.4557, 0.0816], ["Al", 0.7032, 0.3231, 0.5994], ["Al", 0.1981, 0.6697, 0.348], ["O", 0.5697, 0.5952, 0.677], ["O", 0.0447, 0.3475, 0.9841], ["O", 0.5475, 0.8555, 0.5535], ["O", 0.8824, 0.2513, 0.1062], ["Si", 0.0629, 0.0025, 0.4594], ["O", 0.3189, 0.6745, 0.4208], ["O", 0.1553, 0.9964, 0.1959], ["Al", 0.9705, 0.8438, 0.8582], ["Si", 0.8195, 0.8011, 0.2749], ["O", 0.0399, 0.588, 0.0909], ["O", 0.1223, 0.0889, 0.8356], ["O", 0.4101, 0.6233, 0.0852], ["O", 0.5873, 0.958, 0.1965], ["Al", 0.3093, 0.7315, 0.1459], ["Al", 0.8836, 0.8798, 0.6538], ["O", 0.1425, 0.0935, 0.5206], ["O", 0.1328, 0.8982, 0.4058], ["O", 0.8322, 0.7044, 0.176], ["O", 0.7006, 0.4634, 0.5514], ["O", 0.9912, 0.4221, 0.1909], ["Si", 0.696, 0.4909, 0.1464], ["O", 0.2473, 0.2179, 0.6791], ["O", 0.6383, 0.3591, 0.1184], ["Al", 0.5952, 0.9093, 0.6819], ["O", 0.594, 0.2632, 0.6932], ["Si", 0.1315, 0.196, 0.6085], ["N", 0.9728, 0.9107, 0.5336], ["O", 0.6951, 0.2255, 0.4974], ["Si", 0.0226, 0.8169, 0.4408], ["O", 0.806, 0.5603, 0.7248], ["O", 0.6231, 0.568, 0.0714], ["O", 0.2256, 0.8236, 0.0538], ["Si", 0.6136, 0.5697, 0.5515], ["O", 0.7183, 0.1229, 0.7875], ["Si", 0.5099, 0.7807, 0.874], ["O", 0.0573, 0.2169, 0.2478], ["N", 0.9181, 0.1364, 0.9012], ["Al", 0.552, 0.1399, 0.0165], ["N", 0.5136, 0.0282, 0.7509], ["O", 0.9524, 0.716, 0.9401], ["Si", 0.1797, 0.3186, 0.0155], ["O", 0.8816, 0.5711, 0.4625], ["O", 0.9714, 0.063, 0.1172], ["N", 0.6237, 0.8283, 0.8027], ["O", 0.7861, 0.3088, 0.902], ["N", 0.3065, 0.0327, 0.9107], ["O", 0.6836, 0.6821, 0.5108], ["O", 0.7041, 0.1628, 0.0116], ["O", 0.5148, 0.6393, 0.8897], ["Al", 0.3642, 0.5651, 0.4882], ["Al", 0.3458, 0.4932, 0.1564], ["O", 0.6794, 0.5116, 0.2762], ["Si", 0.4338, 0.9843, 0.8734], ["Al", 0.5533, 0.462, 0.3419], ["O", 0.4121, 0.8361, 0.1583], ["Al", 0.7184, 0.809, 0.9204], ["O", 0.1119, 0.8667, 0.8668], ["N", 0.2585, 0.2773, 0.8959], ["Si", 0.7043, 0.2168, 0.3649], ["O", 0.2554, 0.5997, 0.2159], ["O", 0.9343, 0.7831, 0.3446], ["O", 0.0814, 0.7009, 0.4678], ["Si", 0.0559, 0.0865, 0.2259], ["Al", 0.6481, 0.5927, 0.7959], ["O", 0.6927, 0.0876, 0.3287], ["O", 0.1804, 0.4128, 0.7306], ["Al", 0.7639, 0.3065, 0.0532], ["O", 0.0124, 0.8417, 0.1173], ["O", 0.7412, 0.8845, 0.606]]}, "run_times": ["r²SCAN and HSE06 on the channel's crystal in our DFT code (8 atoms): 8 s on 16 vCPUs (Intel Xeon).", "melt, quench and vibrations of the glass with PET-MAD, 6 runs (124 atoms): 2,225 to 3,241 s each on 4 vCPUs (AMD EPYC).", "r²SCAN relaxation of the glass in our DFT code, 6 runs (124 atoms): 115 to 308 s each on 16 vCPUs (AMD EPYC, Intel Xeon).", "levels of the glass in our DFT code, once with HSE06 and twice with dielectric-dependent PBE0, 6 runs (124 atoms): 202 to 381 s each on 16 vCPUs (AMD EPYC, Intel Xeon).", "melt and quench of the insulator on the channel with PET-MAD, 10 runs (293 atoms): 526 to 2,030 s each on 16 vCPUs (AMD EPYC, Intel Xeon).", "r²SCAN relaxation of the stack in our DFT code, 10 runs (389 atoms): 219 to 579 s each on 16 vCPUs (Intel Xeon)."]}